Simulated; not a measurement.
{"formula": "CrRh12Ir3", "space_group": "P4/mmm", "property": "electric field gradients and quadrupole couplings", "method": {"name": "r²SCAN", "program": "dft", "known_error": "In our tests on 74 crystals, none a known magnet or with a U, 83 quadrupole couplings lay typically 10% from the measured ones, but small ones can be far off, and in four salts with nearly degenerate d orbitals Fe's Mössbauer splittings were mostly 1.6 to 3 times too large."}, "notes": ["Spin–orbit coupling is left out, which can move the gradients at and beside Ir. In our tests it moved some heavy elements' by next to nothing, and Bi's in Bi₂Se₃ by over half.", "The gradients are those of the magnetic state, whose order, uneven filling of the orbitals or slight distortion can give a site a gradient or an asymmetry that the structure's symmetry forbids.", "The remaining notes are on the crystal's structure and ground state.", "r²SCAN puts the magnetic metals Cr, Fe and Co too low in energy beside many of their compounds, so one that has been made can seem unstable, most of all where that element is among its competing phases.", "r²SCAN can give a metal moments that are too large, or that the real one lacks, and can choose the wrong order."], "caution": "Some of these results are doubtful; see the notes after them.", "values": {"sites": null}, "structure": {"cell": {"a": 3.803, "c": 15.234}, "sites": [["Cr", "1a", 0, 0, 0], ["Rh", "1c", 0.5, 0.5, 0], ["Rh", "1d", 0.5, 0.5, 0.5], ["Rh", "2h", 0.5, 0.5, 0.2492], ["Rh", "4i", 0, 0.5, 0.1242], ["Rh", "4i", 0, 0.5, 0.3745], ["Ir", "1b", 0, 0, 0.5], ["Ir", "2g", 0, 0, 0.2501]], "relaxed_in": "r²SCAN", "starting_structure": "a calculated one from the Alexandria database"}, "ground_state": {"method": "r²SCAN", "program": "dft", "energy_above_hull_meV_per_atom": 21, "magnetic_order": "ferromagnetic", "kind_of_order_is_decided_in_this_method": false}, "notes_on_the_results": {"notes": ["The gradients are for atoms at rest. Vzz is the tensor's principal value of largest size, in 10²¹ V/m², and η its asymmetry. C_Q is the size of eQVzz/h, for ¹⁹¹Ir, which has spin 3/2 and Q = +816 mb (Stone, IAEA, INDC(NDS)-0833, 2021). A site's number counts its element's sites in the structure's order. None is given as a value, since a gradient at Ir didn't settle.", "The gradient at Ir1 didn't settle, since its Vzz of about +0.11 changes by 0.41 on a coarser mesh of k-points.", "The gradient at Ir2 didn't settle, since its Vzz of about −0.06 changes by 0.21 on a coarser mesh of k-points.", "Vzz at other sites: Cr −0.21, Rh1 −2.38, Rh2 +0.61, Rh3 +0.59, Rh4 −0.67, Rh5 +0.51. Vzz at Rh4 and Rh5 is unsure, since it changes much with the k-points.", "At another element's site that isn't called unsure, a coarser mesh of k-points may change the gradient by up to a quarter, or by 0.04 × 10²¹ V/m² where it is small.", "The remaining notes are on the crystal's structure and ground state.", "The magnetic order is undecided, since the lowest states are too close to rank with confidence."]}, "run_times": {"this_property": ["r²SCAN single point with electric field gradients, 2 runs (16 atoms, spin-polarised, 800 eV cutoff): 1.8 min (392 k-points) and 2.5 min (864 k-points) on 16 vCPUs (Intel Xeon)."]}}